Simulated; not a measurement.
{"formula": "SrAuSn4", "space_group": "Cmcm", "property": "plasma frequency and Fermi velocity", "method": {"name": "r²SCAN", "program": "The DFT code and BoltzTraP2 26.3.1", "known_error": "In our tests on 28 metals, its plasma frequencies missed the measured ones by 13% in the median and were mostly too high, most of all in the magnets Fe and FeSn, at 1.7 and 2.6 times the measured."}, "notes": ["BoltzTraP2 interpolated the bands from 1990 irreducible k-points. The sums over the Fermi surface are at 300 K, without spin–orbit coupling. The plasma frequency is Drude's, unscreened. All electrons are taken to have one mean free path λ, which isn't calculated. Correlations that make electrons heavier are left out.", "The remaining notes are on the crystal's structure and ground state.", "r²SCAN puts grey tin, the reference for Sn, about 0.1 eV per atom too far below white tin, the metal (against the real difference in Mehl et al., arXiv:2010.07168). So a metal's formation energy can be about 0.1 eV too high for each Sn atom, as our fit to measured intermetallics also finds, with a wide scatter. That changes its energy above the hull only where elemental Sn is a competing phase."], "caution": "The crystal's structure or ground state is in some doubt; see the notes after the results.", "structure": {"cell": {"a": 4.456, "b": 22.189, "c": 6.723}, "sites": [["Sr", "4c", 0, 0.4005, 0.25], ["Au", "4c", 0, 0.6904, 0.25], ["Sn", "4a", 0, 0, 0], ["Sn", "4c", 0, 0.5653, 0.25], ["Sn", "8f", 0, 0.1974, -0.0082]], "relaxed_in": "r²SCAN", "starting_structure": "a calculated one from the Alexandria database"}, "values": {"plasma_frequency_eV": 5.15, "rms_fermi_velocity_1e5_m_per_s": 8.39, "resistivity_times_mean_free_path_1e-16_ohm_m2": 16.6, "lowest_plasma_frequency_eV": 2.29, "highest_plasma_frequency_eV": 6.51, "resistivity_times_mean_free_path_along_best_axis_1e-16_ohm_m2": 10.9, "resistivity_times_mean_free_path_along_worst_axis_1e-16_ohm_m2": 66.6}, "ground_state": {"method": "r²SCAN", "program": "dft", "energy_above_hull_meV_per_atom": 103, "magnetic_order": "none"}, "notes_on_the_results": {"notes": ["The plasma frequency is 6.51 eV along c, 5.65 along a and 2.29 along b, with a root mean square of 5.15. On their own k-mesh, these sums have 0.40 states per eV and atom at the Fermi level.", "The resistivity times λ is 10.9 × 10⁻¹⁶ Ω m² along c, 13.5 along a and 66.6 along b, with a harmonic mean of 16.6.", "The remaining notes are on the crystal's structure and ground state.", "The crystal's relaxation moved far from the starting structure."]}, "run_times": {"this_property": ["r²SCAN single point with band energies, 10 runs (12 atoms, 162 k-points): from 15 s (bands at 62 k-points) to 83 s (bands at 995 k-points) on 16 vCPUs, summing to 5.2 min.", "BoltzTraP2, band interpolation and Boltzmann transport, 5 runs (12 atoms, 7 bands): from 5 s (62 irreducible k-points) to 26 s (1,990 irreducible k-points) on 4 vCPUs (AMD EPYC), summing to 51 s.", "Together these used 87 vCPU-minutes."]}}